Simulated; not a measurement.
{"formula": "NaYCoCl6", "space_group": "P-31c", "property": "magnetic ground state among collinear orders", "method": {"name": "r²SCAN+U+rVV10 (U = 2.3 eV on Co)", "program": "dft", "known_error": "On oxides and halides with a U in our tests, it told rightly whether a magnet has a net moment or is an antiferromagnet in 158 of 184, missed measured ordered moments by 0.3 μB on average, and gave an order to 10 of 11 that really have none. Its competing phases and elements may have used any of our builds. Put on one zero, their energies agreed within 0.13 meV per atom in nine of ten, but about one magnetic run in fifty ended in another state."}, "notes": ["The moments are spins alone, and a site's is that within a sphere whose radius is about 0.4 of its atom's shortest bond.", "In our tests on five chlorides and bromides, the gap in r²SCAN with a U was up to 1.5 eV too narrow."], "caution": "Some of these results are doubtful; see the notes after them.", "values": {"magnetic_order": "antiferromagnetic", "kind_of_order_is_decided_in_this_method": false, "net_moment_μB_per_formula_unit": 0.0, "site_moments_μB": {"Co": [2.69, -2.69], "Cl": [0.03, -0.03]}, "list_of_orders": [{"order": "the ground state's order (spins opposed in none of the Co–Co pairs at 6.52 Å and all at 7.08 Å)", "energy_meV_per_magnetic_atom": -0.2}, {"order": "spins opposed in 2/3 of the Co–Co pairs at 6.52 Å and 2/3 at 7.08 Å", "energy_meV_per_magnetic_atom": -0.1}, {"order": "spins opposed in 2/3 of the Co–Co pairs at 6.52 Å and half at 7.08 Å", "energy_meV_per_magnetic_atom": -0.1}, {"order": "spins opposed in none of the Co–Co pairs at 6.52 Å and half at 7.08 Å", "energy_meV_per_magnetic_atom": -0.1}, {"order": "parallel spins", "energy_meV_per_magnetic_atom": 0}]}, "structure": {"cell": {"a": 6.522, "c": 11.986}, "sites": [["Na", "2b", 0, 0, 0], ["Y", "2c", "1/3", "2/3", 0.25], ["Co", "2d", "2/3", "1/3", 0.25], ["Cl", "12i", 0.0206, 0.3626, 0.6315]], "relaxed_in": "r²SCAN+U+rVV10 (U = 2.3 eV on Co)", "starting_structure": "a calculated one from the Alexandria database"}, "ground_state": {"method": "r²SCAN+U+rVV10", "program": "dft", "energy_above_hull_meV_per_atom": 14}, "notes_on_the_results": {"notes": ["By their coarse meshes of k-points, the list's energies can be several meV off.", "The lowest orders that were compared lie within 1 meV per magnetic atom of each other, so in this method the crystal would order only below about 10 K, if at all, unless other pairs of spins couple more strongly.", "The magnetic order is undecided, since the lowest states are too close to rank with confidence. One of them has a net moment of 3.0 μB per formula unit, and the values are for another. Spins are parallel out to 6.52 Å, and opposed in all of the Co–Co pairs at 7.08 Å and in all at 9.62 Å. The spins form alternating (001) layers, 6.0 Å apart. With its spins parallel, the net moment is 3.00 μB per formula unit, which counts the spin outside the spheres too.", "This is the lowest state found from seven collinear starts. The list's distances and energies, per Co, are from rougher runs with fewer k-points, on the structure relaxed from parallel spins. With the full k-points, and relaxed only where that promised a gain, this state lies 0.2 meV per Co below parallel spins. Relaxing this order promised next to no gain, so its structure is the one to which the parallel start relaxed. The list leaves out further states, from −0.1 up.", "The electrons with a U may settle in several states, and this is the lowest that a search found in this cell."]}}